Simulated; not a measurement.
{"material": "amorphous SiO₂/largely crystalline HfO₂ with an oxide layer of 50% W and 50% Zr, at 10.9×10¹⁴ cations/cm²", "family": "thinner and thicker dipole layers between amorphous silica and largely crystalline hafnia", "design": {"dopant": "Zr", "codopant": "W", "share": 50, "cations": 12}, "added_cations_1e14_per_cm2": {"W": 5.44, "Zr": 5.44}, "method": "Learned potentials made this structure. NEP89 quenched the two films, and PET-MAD relaxed them, and then, with every mass set to 25 u, melted the middle of the stack at 5000 K, held it at 3200 K for 4.5 ps, cooled it to 1400 K in 9 ps and then to 100 K, and relaxed it. r²SCAN at 500 eV (PAW, Γ point, dipole correction) then relaxed it for up to 12 steps, towards 0.12 eV/Å. Atoms tagged 0 stayed where the potentials put them, and those tagged 2 moved as one body. The undoped stacks' and crystalline oxides' values were calculated beforehand in the DFT code, with the same PAW files. A threshold shift is the vacuum step of a blank, which is the same stack with a layer of HfO₂, less this stack's. The blank's layer has as many cations as this one. What HSE06 adds to the blank is taken from a blank with eight. No cell was tested for whether bonds still join the silica to the hafnia.", "check_against_measurements": "At this dose the method failed its check. With La, Al and Y, mean shifts from the blank were 0.37 V off, where predicting no shift gives 0.29, though the three came out in the measured order. From the stack with no layer, which wasn't the check's zero, they were 0.20 V off. The measured values were interpolated or scaled from other doses, and the other elements and quantities are unchecked at this one. No measured shift was compared for W. No measured shift was compared for Zr.", "limits": "There is no silicon channel, gate metal or fixed charge, and the layer was put at the interface by hand. The potentials have no explicit long-range electrostatics. PET-MAD's energies favour large dipoles more than r²SCAN's do, so it probably exaggerates differences between layers. The slab's free faces can set its gap. The melt's height is fixed by an assumed volume for each oxide, which the added thickness mostly repeats.", "note": "This is one small glass. Its step scatters from glass to glass by 0.6 to 1.2 V, depending on the layer, so only the mean of many is a prediction. A state's shares are as the DFT code divides it among the atoms, and another division would give other shares.", "zero_of_the_shifts": "The blank only adds HfO₂ to HfO₂, which should shift nothing, yet its vacuum step lies 0.41 ± 0.05 V from that of the stack with no layer, for an unknown cause. So the zero of these shifts is unsure by about that much, and those from the blank were mostly more negative than the measured ones. This layer's mean shift is negative from the blank and positive from the stack with no layer, so the calculation doesn't show which way it moves a threshold.", "threshold_shift_of_all_cells_V": {"mean": -0.16, "standard_error": 0.068, "cells": 128, "mean_from_the_stack_with_no_layer": 0.25}, "r2SCAN": {"vacuum_step_hafnia_less_silica_eV": -1.788, "slab_gap_eV": 3.193, "highest_filled_state_shares": {"Si": 0.01, "O": 0.96, "Hf": 0.0, "Zr": 0.02, "W": 0.02}, "lowest_empty_state_shares": {"Si": 0.0, "O": 0.4, "Hf": 0.02, "Zr": 0.13, "W": 0.46}, "threshold_shift_V": -0.795, "largest_force_left_eV_per_angstrom": 0.065, "dopants": {"W": {"effective_coordination_number": 4.19, "oxygen_bond_angstrom": 1.813, "share_of_its_oxygens_on_Si": 0.04, "share_of_its_oxygens_on_Hf": 0.35}, "Zr": {"effective_coordination_number": 5.22, "oxygen_bond_angstrom": 2.085, "share_of_its_oxygens_on_Si": 0.21, "share_of_its_oxygens_on_Hf": 0.29}}, "Si_O_Si_bridges": 45, "oxygens_on_one_Si": 6, "O_O_bonds": 0}, "structure_from_the_learned_potentials": {"cell_angstrom": [10.5, 10.5, 32.0], "elements": "Si O O O O O Si O O O O O Si Si O Si O O O Si O O O Si O Si Si Si O O Si Si O Si Si Si O O O Si Si O Si O O Si O O O O O Si O Si O O O O Si O Si O Si O O O O O O O O O O O O O O O Hf Hf O O O O O Hf Hf Hf Hf O O O O O O O Hf O Hf Hf O Hf O Hf Hf O O O O O Hf O O O O O O Hf O O O Hf O O Hf Hf O Hf O O Hf O Hf Hf O Hf O O O O O O Hf Hf O O O O Zr O O O O W O O O W Zr W W O O O W Zr O W Zr O O O O Zr O O O O O O O O Zr O O O", "tags": "110111110011111110000100100001110110001000001000001010101010001011100111111222121221212111212211212222212221112112122112121111122212212211122211111111111111111111111111111111111111111111", "positions_angstrom": [[9.741, 2.952, 11.392], [0.325, 1.841, 17.67], [5.498, 1.942, 7.923], [5.869, 10.148, 18.038], [8.278, 2.308, 11.544], [6.059, 8.645, 9.542], [2.51, 6.829, 9.56], [9.621, 2.818, 15.338], [8.62, 5.064, 6.823], [3.021, 6.167, 8.129], [6.972, 3.094, 13.608], [6.0, 5.682, 13.842], [4.885, 8.431, 10.66], [7.229, 1.777, 12.641], [2.372, 5.887, 10.871], [5.758, 4.135, 13.506], [7.555, 5.922, 11.892], [2.45, 4.68, 5.92], [6.457, 4.384, 8.152], [3.416, 8.642, 6.384], [3.221, 0.674, 7.563], [8.306, 5.919, 9.327], [1.993, 8.897, 7.18], [6.089, 3.212, 7.101], [3.351, 1.779, 12.355], [8.752, 9.887, 7.445], [2.376, 6.126, 6.614], [6.188, 8.374, 7.935], [5.011, 3.895, 6.097], [3.932, 1.425, 9.985], [2.184, 5.844, 12.511], [4.421, 0.912, 11.427], [9.232, 0.253, 6.146], [8.801, 5.911, 10.859], [10.48, 7.609, 12.574], [0.744, 7.982, 7.707], [3.233, 3.182, 7.916], [9.786, 8.64, 7.618], [1.074, 7.52, 9.225], [7.53, 5.58, 7.939], [8.826, 3.444, 6.724], [0.48, 1.343, 7.763], [0.002, 1.269, 6.204], [3.533, 9.895, 5.354], [3.139, 6.821, 13.355], [3.462, 3.5, 6.316], [7.404, 2.807, 6.253], [4.726, 8.61, 7.317], [8.807, 0.345, 8.764], [3.287, 2.171, 5.41], [9.655, 4.527, 11.084], [3.953, 1.818, 8.465], [4.892, 4.049, 12.1], [2.821, 0.724, 5.957], [2.356, 4.243, 12.883], [9.991, 2.781, 5.797], [7.721, 0.514, 13.462], [9.069, 2.975, 8.266], [6.482, 6.837, 12.723], [6.768, 6.92, 7.517], [9.789, 1.638, 8.824], [0.836, 6.633, 6.776], [3.624, 3.3, 12.804], [7.237, 9.408, 7.271], [4.464, 9.8, 11.469], [10.438, 2.052, 10.237], [0.13, 2.643, 12.732], [3.229, 7.18, 5.703], [1.272, 0.677, 5.443], [9.644, 7.257, 11.21], [5.709, 0.033, 15.544], [5.875, 1.431, 11.836], [3.789, 5.447, 22.943], [9.025, 5.358, 22.98], [3.166, 9.216, 19.133], [10.113, 5.404, 26.597], [2.056, 5.41, 26.636], [7.624, 3.662, 24.828], [2.391, 1.946, 21.464], [0.908, 0.154, 26.217], [4.292, 6.698, 20.651], [10.15, 3.654, 24.64], [2.057, 8.903, 26.636], [1.654, 7.162, 21.177], [4.857, 5.416, 26.578], [10.436, 0.16, 22.575], [3.488, 8.909, 25.102], [10.244, 3.615, 22.52], [2.438, 5.312, 21.34], [1.048, 8.948, 22.746], [4.859, 1.915, 26.58], [2.154, 3.889, 17.192], [10.15, 7.156, 24.64], [4.898, 7.161, 24.62], [3.79, 1.902, 23.008], [8.962, 1.866, 22.884], [8.741, 5.412, 25.124], [9.152, 7.128, 21.114], [8.74, 1.912, 25.124], [0.908, 7.156, 26.219], [7.626, 7.164, 24.829], [6.148, 0.164, 26.212], [4.857, 8.913, 26.576], [4.461, 3.54, 19.098], [0.909, 3.655, 26.219], [2.37, 0.156, 24.818], [4.897, 3.659, 24.623], [2.26, 6.646, 16.612], [9.035, 8.925, 23.005], [5.932, 4.535, 20.486], [6.15, 3.663, 26.211], [8.711, 3.639, 21.007], [6.342, 8.901, 22.807], [7.297, 5.414, 26.641], [6.627, 10.497, 20.951], [2.372, 3.659, 24.821], [10.113, 8.912, 26.596], [7.894, 8.899, 21.31], [3.918, 0.329, 20.987], [2.059, 1.905, 26.636], [5.596, 2.022, 19.57], [6.15, 7.163, 26.208], [6.307, 2.087, 22.355], [3.409, 10.406, 14.178], [5.214, 7.179, 22.506], [7.858, 5.48, 21.246], [1.931, 2.016, 15.354], [3.489, 1.908, 25.104], [7.3, 1.915, 26.646], [7.622, 0.165, 24.83], [5.202, 3.775, 22.495], [7.297, 8.915, 26.642], [3.488, 5.411, 25.104], [5.28, 0.206, 22.496], [2.369, 7.159, 24.817], [8.74, 8.914, 25.123], [6.4, 5.442, 22.763], [1.001, 1.909, 22.924], [0.998, 5.35, 22.797], [4.896, 0.162, 24.623], [10.117, 1.906, 26.593], [10.148, 0.152, 24.637], [0.04, 7.159, 22.568], [7.83, 1.702, 20.925], [2.56, 5.078, 19.294], [1.032, 7.378, 18.691], [3.804, 8.851, 22.753], [4.295, 2.27, 17.286], [4.099, 1.246, 15.397], [9.527, 8.114, 13.768], [8.598, 10.166, 16.512], [5.322, 7.248, 11.656], [9.15, 0.107, 21.033], [5.772, 6.337, 19.272], [0.33, 9.835, 18.224], [5.046, 5.158, 18.088], [7.5, 5.942, 19.124], [9.095, 10.324, 18.213], [2.5, 9.025, 21.133], [1.423, 5.77, 17.935], [1.993, 2.15, 17.439], [1.186, 3.589, 21.067], [6.944, 8.216, 13.36], [7.044, 8.175, 15.91], [5.661, 8.993, 16.627], [8.222, 9.36, 14.467], [10.357, 5.156, 17.607], [0.256, 1.946, 14.441], [4.315, 0.512, 18.907], [3.553, 7.998, 9.892], [1.369, 0.227, 21.013], [5.569, 7.727, 18.172], [3.734, 3.574, 21.083], [1.97, 8.717, 17.409], [6.604, 7.286, 20.941], [8.415, 1.35, 18.93], [0.655, 6.163, 12.953], [1.312, 8.874, 15.553], [1.204, 8.674, 12.492], [4.025, 8.487, 16.105], [2.716, 2.06, 19.231], [10.18, 0.311, 14.392], [2.494, 8.646, 14.053], [8.275, 9.036, 19.105], [2.883, 0.336, 17.091], [4.472, 3.219, 14.295]]}, "structure_after_r2SCAN": {"cell_angstrom": [10.5, 10.5, 32.0], "elements": "Si O O O O O Si O O O O O Si Si O Si O O O Si O O O Si O Si Si Si O O Si Si O Si Si Si O O O Si Si O Si O O Si O O O O O Si O Si O O O O Si O Si O Si O O O O O O O O O O O O O O O Hf Hf O O O O O Hf Hf Hf Hf O O O O O O O Hf O Hf Hf O Hf O Hf Hf O O O O O Hf O O O O O O Hf O O O Hf O O Hf Hf O Hf O O Hf O Hf Hf O Hf O O O O O O Hf Hf O O O O Zr O O O O W O O O W Zr W W O O O W Zr O W Zr O O O O Zr O O O O O O O O Zr O O O", "tags": "110111110011111110000100100001110110001000001000001010101010001011100111111222121221212111212211212222212221112112122112121111122212212211122211111111111111111111111111111111111111111111", "positions_angstrom": [[9.714, 2.871, 11.421], [0.252, 1.66, 17.685], [5.498, 1.942, 7.923], [5.787, 9.884, 18.042], [8.268, 2.19, 11.577], [6.044, 8.612, 9.544], [2.48, 6.798, 9.558], [9.555, 2.6, 15.358], [8.62, 5.064, 6.823], [3.021, 6.167, 8.129], [6.93, 3.016, 13.611], [5.934, 5.591, 13.824], [4.868, 8.37, 10.651], [7.202, 1.685, 12.668], [2.316, 5.826, 10.846], [5.705, 4.04, 13.501], [7.515, 5.849, 11.892], [2.45, 4.68, 5.92], [6.457, 4.384, 8.152], [3.416, 8.642, 6.384], [3.221, 0.674, 7.563], [8.3, 5.885, 9.336], [1.993, 8.897, 7.18], [6.089, 3.212, 7.101], [3.324, 1.668, 12.367], [8.752, 9.887, 7.445], [2.376, 6.126, 6.614], [6.188, 8.374, 7.935], [5.011, 3.895, 6.097], [3.947, 1.412, 9.987], [2.145, 5.742, 12.484], [4.406, 0.844, 11.416], [9.232, 0.253, 6.146], [8.771, 5.836, 10.872], [10.435, 7.508, 12.608], [0.744, 7.982, 7.707], [3.233, 3.182, 7.916], [9.786, 8.64, 7.618], [1.057, 7.508, 9.223], [7.53, 5.58, 7.939], [8.826, 3.444, 6.724], [0.48, 1.343, 7.763], [0.002, 1.269, 6.204], [3.533, 9.895, 5.354], [3.125, 6.692, 13.329], [3.462, 3.5, 6.316], [7.404, 2.807, 6.253], [4.726, 8.61, 7.317], [8.807, 0.345, 8.764], [3.287, 2.171, 5.41], [9.603, 4.445, 11.122], [3.953, 1.818, 8.465], [4.852, 3.944, 12.09], [2.821, 0.724, 5.957], [2.313, 4.138, 12.836], [9.991, 2.781, 5.797], [7.657, 0.434, 13.526], [9.069, 2.975, 8.266], [6.425, 6.743, 12.709], [6.768, 6.92, 7.517], [9.789, 1.638, 8.824], [0.836, 6.633, 6.776], [3.583, 3.198, 12.793], [7.237, 9.408, 7.271], [4.449, 9.739, 11.454], [10.431, 2.022, 10.246], [0.1, 2.539, 12.761], [3.229, 7.18, 5.703], [1.272, 0.677, 5.443], [9.627, 7.168, 11.231], [5.652, -0.197, 15.551], [5.854, 1.35, 11.854], [3.716, 5.168, 22.93], [8.955, 5.08, 22.967], [3.054, 8.948, 19.114], [10.05, 5.118, 26.59], [1.993, 5.123, 26.629], [7.561, 3.375, 24.821], [2.316, 1.664, 21.466], [0.845, -0.132, 26.21], [4.215, 6.426, 20.634], [10.087, 3.367, 24.633], [1.994, 8.617, 26.63], [1.554, 6.881, 21.153], [4.794, 5.129, 26.571], [10.363, -0.122, 22.562], [3.425, 8.622, 25.095], [10.17, 3.336, 22.514], [2.35, 5.035, 21.337], [0.986, 8.669, 22.736], [4.796, 1.629, 26.573], [2.174, 3.627, 17.193], [10.087, 6.869, 24.633], [4.836, 6.874, 24.613], [3.724, 1.614, 22.995], [8.893, 1.571, 22.869], [8.678, 5.125, 25.117], [9.068, 6.84, 21.107], [8.677, 1.625, 25.117], [0.845, 6.87, 26.212], [7.563, 6.877, 24.822], [6.086, -0.123, 26.205], [4.795, 8.626, 26.569], [4.394, 3.266, 19.104], [0.846, 3.369, 26.212], [2.307, -0.131, 24.812], [4.835, 3.372, 24.617], [2.192, 6.392, 16.602], [8.973, 8.64, 22.992], [5.848, 4.261, 20.492], [6.087, 3.376, 26.204], [8.632, 3.357, 21.007], [6.274, 8.617, 22.803], [7.235, 5.127, 26.634], [6.556, 10.222, 20.958], [2.309, 3.372, 24.815], [10.05, 8.625, 26.589], [7.814, 8.612, 21.304], [3.841, 0.026, 20.984], [1.996, 1.618, 26.629], [5.502, 1.738, 19.589], [6.087, 6.877, 26.202], [6.232, 1.814, 22.35], [3.386, 10.257, 14.194], [5.143, 6.898, 22.508], [7.777, 5.192, 21.232], [1.883, 1.816, 15.347], [3.426, 1.622, 25.098], [7.237, 1.628, 26.639], [7.559, -0.122, 24.823], [5.129, 3.502, 22.486], [7.234, 8.628, 26.635], [3.425, 5.124, 25.097], [5.208, -0.07, 22.49], [2.306, 6.872, 24.81], [8.677, 8.628, 25.116], [6.331, 5.163, 22.762], [0.931, 1.629, 22.922], [0.924, 5.07, 22.795], [4.834, -0.125, 24.616], [10.054, 1.619, 26.586], [10.085, -0.135, 24.63], [-0.04, 6.878, 22.559], [7.757, 1.42, 20.933], [2.432, 4.816, 19.297], [0.887, 7.095, 18.642], [3.732, 8.554, 22.746], [4.271, 2.012, 17.285], [4.091, 1.097, 15.387], [9.45, 7.983, 13.788], [8.522, 9.957, 16.524], [5.288, 7.165, 11.625], [9.08, -0.19, 21.013], [5.68, 6.089, 19.262], [0.244, 9.601, 18.228], [4.934, 4.903, 18.103], [7.4, 5.668, 19.11], [8.998, 10.046, 18.238], [2.415, 8.744, 21.137], [1.339, 5.49, 17.909], [1.922, 1.892, 17.438], [1.107, 3.304, 21.068], [6.858, 8.129, 13.361], [6.987, 7.955, 15.898], [5.587, 8.752, 16.602], [8.139, 9.23, 14.481], [10.307, 4.814, 17.551], [0.205, 1.773, 14.441], [4.237, 0.231, 18.906], [3.521, 7.959, 9.906], [1.293, -0.048, 21.01], [5.49, 7.463, 18.139], [3.649, 3.302, 21.078], [1.87, 8.443, 17.404], [6.52, 7.004, 20.936], [8.351, 1.085, 18.941], [0.632, 6.069, 12.976], [1.253, 8.694, 15.558], [1.157, 8.573, 12.538], [3.944, 8.257, 16.07], [2.65, 1.788, 19.227], [10.14, 0.137, 14.347], [2.47, 8.494, 14.074], [8.172, 8.737, 19.093], [2.803, 0.122, 17.086], [4.422, 3.12, 14.288]]}, "run_times": ["melt and quench of 2 cells with the learned potential PET-MAD, 64 runs (186 atoms): 4,592 to 6,851 s each on 4 vCPUs (AMD EPYC).", "r²SCAN relaxation, 128 runs (186 atoms): 148 to 1,033 s each on 16 vCPUs (AMD EPYC, Intel Xeon).", "HSE06 single point, 4 runs (186 atoms): 611 to 1,264 s each on 16 vCPUs (AMD EPYC, Intel Xeon)."]}